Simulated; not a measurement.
{"formula": "MgMnTi(PO4)3", "space_group": "Cc", "property": "Bader charges", "method": {"name": "r²SCAN+U (U = 1.7 eV on Mn and 1.4 eV on Ti), with Bader's analysis of the density", "program": "our DFT code", "known_error": "In our tests on over 100 crystals, our DFT code's and VASP's mean charges of an element differed by 0.01 e in the median, and by about 0.3 e at most, in perchlorates, where our DFT code's match a calculation with all the electrons."}, "notes": ["Sites are numbered by element in the order of the structure's list, and are given only where an element's atoms differ by 0.05 e or more.", "A Bader charge is not an oxidation state: in a salt it's usually smaller, and in an alloy it also counts how the atoms share the space.", "Our own script averages the atoms' charges, and gives any maximum of the density on a bond between two like atoms of a non-metal or metalloid to those atoms.", "The remaining notes are on the crystal's structure and ground state.", "In our tests on oxides, the gap in r²SCAN with a U missed measured ones by 0.5 eV on average, and was about as often too wide as too narrow.", "r²SCAN+U can choose the wrong magnetic order, or give one to a crystal that really has none.", "With a U, an order of the d orbitals can distort a crystal far more than it really does."], "structure": {"cell": {"a": 14.428, "b": 8.514, "c": 8.526, "beta": 124.41}, "sites": [["Mg", "4a", 0, 0.2475, 0], ["Mn", "4a", 0.1426, 0.2547, 0.8612], ["Ti", "4a", 0.3545, 0.2483, 0.6469], ["P", "4a", 0.0993, 0.399, 0.4526], ["P", "4a", 0.2462, 0.041, 0.2594], ["P", "4a", 0.3966, 0.3978, 0.0476], ["O", "4a", 0.0139, 0.3252, 0.2549], ["O", "4a", 0.083, 0.3487, 0.6028], ["O", "4a", 0.0831, 0.4201, 0.9356], ["O", "4a", 0.1525, 0.143, 0.1051], ["O", "4a", 0.1978, 0.0645, 0.8388], ["O", "4a", 0.2153, 0.3488, 0.4998], ["O", "4a", 0.2846, 0.3552, 0.0116], ["O", "4a", 0.3045, 0.0622, 0.6891], ["O", "4a", 0.3417, 0.1462, 0.4166], ["O", "4a", 0.4033, 0.3423, 0.8817], ["O", "4a", 0.4152, 0.4222, 0.5582], ["O", "4a", 0.4857, 0.3259, 0.2422]], "relaxed_in": "r²SCAN+U (U = 1.7 eV on Mn and 1.4 eV on Ti)", "starting_structure": "a calculated one from the Materials Project"}, "values": {"mean_charges_e": {"Mg": 1.8, "Mn": 1.98, "Ti": 2.48, "P": 3.91, "O": -1.5}, "charges_of_unlike_sites_e": {"O1": -1.53, "O2": -1.53, "O3": -1.5, "O4": -1.58, "O5": -1.47, "O6": -1.43, "O7": -1.48, "O8": -1.42, "O9": -1.53, "O10": -1.44, "O11": -1.54, "O12": -1.52}, "mean_basin_volumes_Å3": {"Mg": 5.2, "Mn": 7.6, "Ti": 6.9, "P": 2.8, "O": 15.5}}, "ground_state": {"method": "r²SCAN+U", "program": "our DFT code", "energy_above_hull_meV_per_atom": 24, "magnetic_order": "ferromagnetic"}, "notes_on_the_results": {"notes": ["The remaining notes are on the crystal's structure and ground state.", "The crystal's relaxation began in space group R3c with 36 atoms in the primitive cell, and didn't keep that symmetry.", "The gap depends on the magnetic order: on the k-points of the final runs in r²SCAN+U, an order with opposed spins at +4.3 meV per Mn has a gap about 0.4 eV wider than the given order's."]}, "run_times": {"this_property": ["Our DFT code, r²SCAN+U single point with Bader charges (36 atoms, 128 k-points, spin-polarised): 2.5 min on 16 vCPUs (AMD EPYC)."]}}